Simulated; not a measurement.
{"formula": "Ti3AlC", "space_group": "Pm-3m", "property": "core-level shift in X-ray photoemission", "of": {"line": "Al 2p", "reference": "aluminium, in space group 225"}, "method": {"name": "r²SCAN without spin–orbit coupling, with a core electron lifted to the Fermi level on one atom in a supercell of 40 atoms, and the valence electrons relaxed (ΔSCF). Our own script subtracts the reference crystal's result", "program": "VASP 6.6.1", "known_error": "In our tests on 43 lines of metals it missed the measured shifts by 0.3 eV on average, and Pd's and Pt's in intermetallics were about 0.6 too high."}, "notes": ["A positive shift is a higher binding energy than the reference's. The initial-state part is from the level's depth in the ground state, and the screening part is positive where the hole is screened less well than in the reference. Satellites, vibrations and surfaces are left out.", "The level's depth is from the crystal's own cell, and the screening part from two runs of the supercell with the same settings, with the hole and without. There the hole's atom is a species of its own, and the others may have softer PAW files.", "The reference was calculated at its measured structure."], "values": {"binding_energy_from_the_fermi_level_eV": 72.03, "binding_energy_shift_eV": -0.67, "initial_state_part_eV": -0.91, "screening_part_eV": 0.25, "counted_from": "the Fermi level", "reference_counted_from": "the Fermi level"}, "structure": {"cell": {"a": 4.167}, "sites": [["Ti", "3c", 0, 0.5, 0.5], ["Al", "1a", 0, 0, 0], ["C", "1b", 0.5, 0.5, 0.5]], "relaxed_in": "r²SCAN", "starting_structure": "a calculated one from the Materials Project"}, "ground_state": {"method": "r²SCAN", "program": "our DFT code", "energy_above_hull_meV_per_atom": 0, "magnetic_order": "none"}, "run_times": {"this_property": ["VASP, r²SCAN ground state with its core levels, 2 runs: 12 s (1 atom, 23×23×23 k-mesh) and 24 s (5 atoms, 1,372 k-points) on 16 vCPUs (AMD EPYC).", "VASP, r²SCAN ΔSCF core-level binding energy from a ground state and a core-hole run, 2 runs: 77 s (27 atoms, 4×4×4 k-mesh) and 4.0 min (40 atoms, 54 k-points) on 16 vCPUs (AMD EPYC).", "Together these used 94 vCPU-minutes.", "Its runs, timed or not, include those on its reference."]}}